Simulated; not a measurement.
{"step": "Mo(CH2CHCH2)Cp(CO)* → MoCp(CO)* + CH2CHCH2*", "abbreviations": {"Cp": "cyclopentadienyl, C5H5"}, "face": "Mo(110)", "about": "Part of a network of reactions for the thermal atomic layer deposition of Mo on itself. The slab was cut from the crystal at rev-vdW-DF2's lattice (a = 3.149 Å), and is 6.7 Å thick, with its lowest 50% of atoms held. In rev-vdW-DF2's tests of this slab with Cl, CO and an adatom, a finer k-mesh than the energies' moved an energy of adsorption by up to 0.03 eV (1.5%), a wider cell (where the site was the same) by 0.02 eV (0.8%), and more held layers by 0.02 eV (0.9%), where the percentages are of those energies' mean size. ", "method": "Plane-wave PAW DFT in our DFT code. rev-vdW-DF2 made the structures and vibrations, from starts that learned potentials proposed, and r²SCAN+rVV10, optB88-vdW and RPBE are single points on those structures. optB88-vdW is close kin to rev-vdW-DF2, so their agreement shows little, and RPBE has no dispersion, so it binds large fragments too weakly. A star marks what is adsorbed. Each fragment is alone in its cell on a clean face, where a film that grows is crowded and rough. Energies are electronic, with no zero-point energy unless they say so. The slab is Mo100, with its lowest 50 atoms held, in a cell of 1.75 nm² by 25 Å, with a dipole correction. Its k-mesh is 2×2 shifted for structures and 3×3 for energies, which are extrapolated from a Gaussian smearing of 0.2 eV. Each energy had a search for lower electronic states. rev-vdW-DF2's also tested for a magnet, and the other methods have spin only where it found one. Wavenumbers are with the slab held still, so by the reduced mass the stretch of a bond to one of its atoms is too low, by up to about half where that atom is much the lighter. Reactants and products are each at their lowest found, and apart, from runs that aren't among those timed here. Atoms count as bonded within 1.22 times the sum of their covalent radii plus 0.1 Å, and hollows of different stacking aren't told apart.", "search": "The learned potential PET-MAD began 32 scans, and refined the lowest, which it also tried at 24 other places. Another learned potential climbed from 32 copies of the lowest tops. DFT tried 3 of the lowest paths, and a lower one may exist. Moves between sites and conformers are taken to be faster than the step. One calculator jumped between all these structures, which is the likely cause of any warning on its trajectory's energy.", "known_errors": ["Against 15 barriers of small molecules on Ru, Rh, Ir and NiAl, derived from measurements (three are those of functionals that match molecular beams, one of them RPBE), the mean absolute error was 0.41 eV (46% of the mean size) in rev-vdW-DF2, 0.50 (55%) in r²SCAN+rVV10, 0.35 (39%) in optB88-vdW and 0.16 (18%) in RPBE. On average rev-vdW-DF2 put the 7 from the gas 0.56 eV (77%) too low, the 5 splittings on the surface 0.29 eV (31%) too low and the 3 recombinations 0.28 eV (22%) too high. In rev-vdW-DF2, 29 differences between them of over 0.2 eV (0.87 on average) were 58% off, and 86% had the right sign. So rev-vdW-DF2 missed our pass mark (0.2 eV and 25%, with differences under 50% off and 85% right in sign). RPBE met it. Trends between faces are barely tested. No measured case had a halogen, a precursor or a large ligand, or was on Mo or a silicide.", "In all 26 whole reactions that were checked against tabulated enthalpies (of metal halides, carbonyls and RuO₄), all four methods put the way from the gaseous precursor to the film too far uphill, by a mean 1.6 to 1.9 eV a molecule (47% to 57% of the mean size). Their spread doesn't show this error, and how it's shared among the steps is unknown.", "A random 162 steps were searched again on PET-MAD alone, about three times as hard and from another seed. In rev-vdW-DF2 its top was over 0.1 eV lower (about 14% of a typical barrier) in 24, and that much higher in 11. Only 10 of the lower ones were converged saddles that lead to the products, and those were at most 0.5 eV lower.", "As a test of the program alone, VASP made r²SCAN+rVV10 single points on the same structures for 1099 steps of smaller fragments without spin. Its barriers differed from our DFT code's by a mean 0.004 eV (0.6% of their mean size), and by at most 0.03."], "outcome": "The top is a saddle that was converged on DFT's forces, with a negative curvature along its mode. DFT relaxations from its two sides gave the structures before and after it. Those could stop at 0.05 eV/Å, so either may be a shelf and no true minimum.", "top_above_the_reactants_eV": {"rev-vdW-DF2": 0.28, "r²SCAN+rVV10": 0.32, "optB88-vdW": 0.27, "RPBE": 0.2, "range": "0.12 eV, 45% of their mean size (0.05 eV without RPBE)"}, "reaction_energy_eV": {"rev-vdW-DF2": -0.55, "r²SCAN+rVV10": -0.64, "optB88-vdW": -0.35, "RPBE": -0.1, "range": "0.54 eV, 132% of their mean size (0.29 eV without RPBE)", "signs": "agree"}, "rates": {"about": "By transition-state theory, at kT/h over the highest in free energy of the top and the two sides, with no tunnelling, diffusion or count of equivalent paths. Where two fragments meet, a constant is per site, and is to be multiplied by both coverages. The adsorbate's atoms vibrate harmonically on a rigid slab, with imaginary modes and those under 50 cm⁻¹ raised to that, which understates the entropy of what is loosely bound.", "°C": [200, 300, 400], "forward": {"rev-vdW-DF2_zero_point_change_to_the_top_eV": -0.03, "rev-vdW-DF2_prefactor_over_the_top_at_300_°C_per_s": "1.0e+13", "log10_rate_constant_per_s": {"rev-vdW-DF2": [10.3, 10.8, 11.1], "r²SCAN+rVV10": [9.9, 10.4, 10.9], "optB88-vdW": [10.5, 10.9, 11.3], "RPBE": [11.1, 11.5, 11.8], "range": [1.2, 1.1, 0.9], "range_without_RPBE": [0.6, 0.5, 0.4]}}, "backward": {"rev-vdW-DF2_zero_point_change_to_the_top_eV": 0.15, "rev-vdW-DF2_prefactor_over_the_top_at_300_°C_per_s": "8.4e+13", "log10_rate_constant_per_s": {"rev-vdW-DF2": [3.4, 5.3, 6.6], "r²SCAN+rVV10": [2.1, 4.2, 5.6], "optB88-vdW": [5.7, 7.2, 8.2], "RPBE": [9.1, 9.9, 10.5], "range": [7.0, 5.7, 4.9], "range_without_RPBE": [3.6, 3.0, 2.6]}}}, "in_rev-vdW-DF2": {"apart": {"Mo(CH2CHCH2)Cp(CO)*": "Mo to 4 Mo; C to 2 Mo (×2); H to 1 Mo; C to 1 Mo; C to 3 Mo; O to 2 Mo", "MoCp(CO)*": "Mo to 4 Mo; C to 3 Mo (×2); C to 1 Mo (×2); C to 2 Mo (×2); O to 1 Mo", "CH2CHCH2*": "C to 2 Mo; H to 1 Mo (×2); C to 1 Mo; C to 3 Mo"}, "along_the_path": {"before": {"eV_against_the_top_on_the_structures_mesh": -0.05, "parting_Mo1–C7_Å": 2.64, "bonded": "Mo to 4 Mo; C to 3 Mo (×2); H to 1 Mo; C to 1 Mo; C to 2 Mo; O to 2 Mo"}, "top": {"eV_against_the_top_on_the_structures_mesh": 0.0, "parting_Mo1–C7_Å": 3.28, "bonded": "Mo to 4 Mo; C to 3 Mo (×2); H to 1 Mo; C to 1 Mo (×2); O to 2 Mo"}, "after": {"eV_against_the_top_on_the_structures_mesh": -0.57, "parting_Mo1–C7_Å": 4.28, "bonded": "Mo to 4 Mo; C to 3 Mo (×2); H to 1 Mo (×2); C to 2 Mo (×2); O to 2 Mo"}}, "at_the_top": {"bonds_to_the_slab_Å": {"Mo1–Mo(s)": [2.58, 2.58, 2.86, 3.28], "C2–Mo(s)": [2.33, 2.36, 2.48], "H4–Mo(s)": [2.13], "C5–Mo(s)": [2.21], "C7–Mo(s)": [2.4], "C20–Mo(s)": [2.16, 2.32, 2.33], "O21–Mo(s)": [2.16, 2.32]}, "own_bonds_Å": {"C2–C5": 1.47, "C5–C7": 1.43, "Mo1–C10": 2.4, "Mo1–C12": 2.36, "C10–C12": 1.43, "Mo1–C14": 2.34, "C12–C14": 1.43, "Mo1–C16": 2.35, "C14–C16": 1.43, "Mo1–C18": 2.39, "C10–C18": 1.43, "C16–C18": 1.43, "Mo1–C20": 2.04, "C20–O21": 1.35}, "bader_charge_e": -1.69, "bader_charges_e": {"Mo1": 0.75, "C2": -0.43, "C5": -0.18, "C7": -0.24, "C10": -0.12, "C12": -0.12, "C14": -0.14, "C16": -0.15, "C18": -0.13, "C20": -0.23, "O21": -1.08}, "work_function_eV": {"clean": 4.84, "with_it": 4.27}, "d_band_centre_of_the_bonded_atoms_when_clean_eV": -0.2, "largest_move_of_a_slab_atom_Å": 0.17, "wavenumbers_cm-1": "35i 43 51 70 113 129 136 152 215 218 239 307 311 315 322 325 347 412 422 471 488 578 581 637 674 711 772 785 794 813 820 859 864 878 926 990 993 997 1045 1046 1076 1077 1104 1107 1175 1241 1243 1317 1343 1345 1395 1407 1410 2541 2611 2958 3044 3090 3127 3128 3139 3144 3151", "structure_Å": "Mo1 0.00 0.00 2.06; C2 -4.42 -2.93 1.74; H3 -3.54 -3.54 2.11; H4 -5.35 -3.49 2.07; C5 -4.41 -1.56 2.26; H6 -5.30 -1.16 2.77; C7 -3.13 -0.93 2.37; H8 -2.30 -1.59 2.63; H9 -3.09 0.06 2.83; C10 1.72 0.80 3.52; H11 2.75 0.90 3.20; C12 1.14 -0.37 4.09; H13 1.65 -1.32 4.26; C14 -0.22 -0.08 4.39; H15 -0.94 -0.78 4.82; C16 -0.49 1.26 3.98; H17 -1.44 1.78 4.07; C18 0.72 1.81 3.45; H19 0.86 2.82 3.09; C20 0.39 -1.91 1.48; O21 0.85 -3.15 1.79; Mo(s) -1.32 -1.10 0.14; Mo(s) -2.13 1.49 0.05; Mo(s) 1.61 -1.02 -0.07; Mo(s) 0.60 1.51 0.05; Mo(s) -3.03 -3.73 0.01; Mo(s) -4.02 -1.07 0.14; Mo(s) -5.82 -3.62 0.00; Mo(s) -0.36 -3.60 0.06; Mo(s) 2.38 -3.67 0.13"}}, "notes": ["Whatever has over nine atoms other than H is in a wider cell than the rest. Each energy is taken against its own cell's clean slab."], "notes_on_the_results": {"doubts": ["MoCp(CO)* has a ring that lies on the slab, and holds its Mo by only one carbon, so it's well on the way to splitting."]}, "run_times": ["a search for a fragment's poses with the learned potential PET-MAD (121 atoms): 1,028 s on 16 vCPUs (AMD EPYC).", "a search for a step's saddles with the learned potential PET-MAD (121 atoms): 1,454 s on 16 vCPUs (AMD EPYC).", "rev-vdW-DF2 search for a saddle and its ends in our DFT code, with the learned potential PET-MAD choosing the steps, 2 runs (121 atoms): 1,499 to 2,659 s each on 16 vCPUs (AMD EPYC).", "rev-vdW-DF2 relaxation of a slab in our DFT code (100 atoms): 112 s on 16 vCPUs (AMD EPYC).", "rev-vdW-DF2 single point on a slab in our DFT code, with a search for lower electronic states, 3 runs (100 to 121 atoms): 64 to 840 s each on 16 vCPUs (AMD EPYC).", "r²SCAN+rVV10 single point on a slab in our DFT code, with a search for lower electronic states, 2 runs (100 to 121 atoms): 253 to 375 s each on 16 vCPUs (AMD EPYC).", "optB88-vdW single point on a slab in our DFT code, with a search for lower electronic states, 2 runs (100 to 121 atoms): 78 to 150 s each on 16 vCPUs (AMD EPYC, Intel Xeon).", "RPBE single point on a slab in our DFT code, with a search for lower electronic states, 2 runs (100 to 121 atoms): 63 to 117 s each on 16 vCPUs (AMD EPYC).", "searches for saddles and their ends with a learned potential, and not DFT (121 atoms): 20 s on one shared H100.", "rev-vdW-DF2 force constants of an adsorbate by finite differences in our DFT code, 4 runs (121 atoms): 1,524 to 1,697 s each on 16 vCPUs (AMD EPYC)."]}